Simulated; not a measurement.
{"formula": "CeIn2WO8", "space_group": "Cmmm", "property": "relaxed structure and formation energy", "method": {"name": "r²SCAN", "program": "dft", "known_error": "On oxides and halides in our tests, it missed measured formation enthalpies by 0.07 eV per atom and volumes by 1% on average. Its competing phases and elements may have used any of our builds. Put on one zero, their energies agreed within 0.13 meV per atom in nine of ten, but about one magnetic run in fifty ended in another state."}, "notes": ["A learned potential took the relaxation's first steps, and DFT finished it. No distortion of lower symmetry was looked for, except any that an order of spins or orbitals brings, so the crystal may be unstable against one.", "The values with spin–orbit coupling rest on a further run, with no atom moved. All the others leave it out.", "The hull is built from a list of measured and predicted phases of these elements, in the same method. Most of those were relaxed by a learned potential and then loosely by DFT, which in a few left the potential's cell as it was.", "In our tests the cohesive energies of 22 transition metals missed by 0.4 eV per atom on average, and a compound carries its elements' errors in proportion.", "A label such as O1 counts that element's sites, in the structure's order.", "The formation energy is relative to fcc Ce, tetragonal In, bcc W and O₂ molecules.", "Our list of phases has no other structure of this formula, so none was compared.", "The gap in r²SCAN is typically 20 to 30% too narrow, by our tests."], "structure": {"cell": {"a": 6.81, "b": 6.918, "c": 6.678}, "sites": [["Ce", "2a", 0, 0, 0], ["In", "4l", 0, 0.5, 0.2591], ["W", "2d", 0, 0, 0.5], ["O", "4g", 0.3098, 0, 0], ["O", "4h", 0.2846, 0, 0.5], ["O", "8n", 0, 0.1866, 0.2884]], "relaxed_in": "r²SCAN", "before_relaxation": {"source": "a calculated one from the Alexandria database", "space_group": "Cmmm", "cell": {"a": 6.898, "b": 7.039, "c": 6.744}, "sites": [["Ce", "2a", 0, 0, 0], ["In", "4l", 0, 0.5, 0.2579], ["W", "2d", 0, 0, 0.5], ["O", "4g", 0.3087, 0, 0], ["O", "4h", 0.2865, 0, 0.5], ["O", "8n", 0, 0.1856, 0.2856]]}}, "values": {"formation_energy_eV_per_atom": -2.431, "energy_above_hull_meV_per_atom": 41, "cohesive_energy_eV_per_atom": 5.72, "band_gap_eV": 2.18, "gap_is_direct": false, "least_direct_gap_eV": 2.22, "density_g_per_cm3": 7.19, "volume_Å3_per_atom": 13.11, "magnetic_order": "none", "formation_energy_with_spin_orbit_eV_per_atom": -2.427, "band_gap_with_spin_orbit_eV": 2.09, "least_direct_gap_with_spin_orbit_eV": 2.13, "dimensions_of_bonding": 3, "is_polar": false, "nearest_neighbours_Å": {"W–O": 1.91, "Ce–O": 2.11, "In–O": 2.16}, "neighbours": {"Ce": "6 O (2 at 2.11 and 4 at 2.32 Å) [CeO₆ octahedron, angles 68 to 112°]", "In": "6 O (2 at 2.16 and 4 at 2.18 Å) [InO₆ octahedron, angles 74 to 101°]", "W": "6 O (4 at 1.91 and 2 at 1.94 Å) [WO₆ octahedron, angles 85 to 95°]", "O1": "1 Ce at 2.11 Å and 2 In at 2.16 Å", "O2": "1 W at 1.94 Å and 2 In at 2.18 Å", "O3": "1 W at 1.91 Å, 1 In at 2.18 Å and 1 Ce at 2.32 Å"}, "shortest_distances_of_other_pairs_Å": {"In–In": 3.22, "Ce–W": 3.34, "In–W": 3.77, "Ce–In": 3.82}, "lowest_mixture_of_other_formulas": [{"formula": "In2WO6", "space_group": "Pbcn", "share_of_atoms": 0.75, "formation_energy_eV_per_atom": -2.057, "structure_is_by_analogy": true}, {"formula": "CeO2", "space_group": "Fm-3m", "share_of_atoms": 0.25, "formation_energy_eV_per_atom": -3.718, "structure_is_from": "the Materials Project"}], "energy_above_that_mixture_meV_per_atom": 41}, "notes_on_the_results": {"notes": ["Through its 6 O, Ce shares edges with 2 W, and corners with 8 In. Through its 6 O, In shares edges with 2 In, and corners with 4 Ce and 4 W. Through its 6 O, W shares edges with 2 Ce, and corners with 8 In.", "No moments survive from a start with parallel spins.", "The band gap is indirect, from a point near k = (0, 0.25, 0) to the zone-boundary point k = (0, 1, 0.5). The least direct gap lies at a point near k = (0, 0.25, 0). Here k is in the reciprocal axes of the conventional cell."]}, "run_times": {"relaxation_and_ground_state": ["The learned potential PET-MAD, first guess at the structure, which DFT may not use (12 atoms): 12 s on 4 vCPUs (AMD EPYC).", "r²SCAN single point, 3 runs (12 atoms): from 7 s (32 k-points) to 17 s (256 k-points) on 4 vCPUs, summing to 38 s.", "r²SCAN relaxation (12 atoms, 72 k-points, 6 steps): 29 s on 4 vCPUs (Intel Xeon).", "r²SCAN single point with band energies, 2 runs (12 atoms, 72 k-points): 24 s (bands at 92 k-points) and 25 s (bands at 27 k-points) on 4 vCPUs (Intel Xeon).", "r²SCAN+SOC single point with band energies (12 atoms, 32 k-points, bands at 10 k-points): 21 s on 4 vCPUs (AMD EPYC).", "Together these used 9.9 vCPU-minutes."]}}